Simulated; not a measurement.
{"formula": "HfTi3O8", "space_group": "P-1", "property": "large polarons", "method": {"name": "r²SCAN, by Fröhlich's model and Feynman's solution of it, from the band masses, the Born charges and the vibrations at Γ", "program": "dft", "known_error": "In our tests on six simple semiconductors and halides, the electrons' coupling lay within 20% of the value that follows from measurements in five (listed by Devreese, arXiv:cond-mat/0004497) and was half of it in CuCl (whose measured phonon we took from memory), and holes, edges of d or f bands and compounds of Pb, Bi or Po weren't tested."}, "notes": ["Spin–orbit coupling is left out. Where an edge is made of the levels of Hf, other than s levels, it can change that carrier's mass severalfold, and the other values change with the mass.", "Masses are in electron masses, at the polar phonons' energy from each band edge, and α is the Fröhlich coupling. The model leaves out short-range forces, which can trap a carrier whatever its α.", "Here k is in the reciprocal vectors of the cell that is given.", "The remaining notes are on the crystal's structure and ground state.", "The gap in r²SCAN is typically 20 to 30% too narrow, by our tests."], "values": {"electron_frohlich_coupling": 5.58, "electron_polaron_binding_meV": null, "electron_polaron_mass_m_e": null, "hole_frohlich_coupling": null, "hole_polaron_binding_meV": null, "hole_polaron_mass_m_e": null, "mean_longitudinal_polar_phonon_meV": 84}, "structure": {"cell": {"a": 4.891, "b": 5.16, "c": 9.853, "alpha": 91.16, "beta": 90.99, "gamma": 99.23}, "sites": [["Hf", "2i", 0.2148, 0.2923, 0.228], ["Ti", "2i", 0.2172, 0.2761, 0.7245], ["Ti", "2i", 0.2349, 0.7904, 0.5234], ["Ti", "2i", 0.2372, 0.7901, 0.0265], ["O", "2i", 0.0377, 0.0412, 0.3764], ["O", "2i", 0.0461, 0.0427, 0.8702], ["O", "2i", 0.0598, 0.5562, 0.3781], ["O", "2i", 0.0687, 0.5327, 0.881], ["O", "2i", 0.4231, 0.6312, 0.6524], ["O", "2i", 0.4411, 0.1368, 0.5934], ["O", "2i", 0.4409, 0.6567, 0.1605], ["O", "2i", 0.4441, 0.1448, 0.0863]], "relaxed_in": "r²SCAN", "starting_structure": "an ordered model of a disordered alloy, made by putting other elements into a structure from the Materials Project or the Crystallography Open Database and relaxing it with the learned potential PET-OMat"}, "ground_state": {"method": "r²SCAN", "program": "dft", "energy_above_hull_meV_per_atom": 50, "magnetic_order": "none"}, "notes_on_the_results": {"notes": ["ε∞ is 6.22 and ε₀ is 28.7, and 1/ε∞ − 1/ε₀, as a mean over directions, is 0.125. The longitudinal polar modes that screen most lie between 59 and 103 meV.", "Electrons, at the zone-boundary point k = (0.5, −0.5, 0): the conductivity mass is 12, and α uses ⟨√m⟩² = 12. Summed over the polar modes, α is 5.58, and with a mean phonon of 84 meV the length √(ħ/2mω) is 1.9 Å. The polaron is bound by 520 meV, and its mass is 100. With the band's anisotropy, the coupling adds to the polaron's mass, to first order, as α = 7.39 would in a round band. By direction and band, the masses run from about 4.3 to 130 or more, so one mass stands for them only roughly. The polaron's binding and mass count as no value, since so strongly coupled a carrier may well trap itself and hop, which a large polaron's model doesn't describe. Many carriers would lie further from the edge than the band was followed, so the conductivity mass and the polaron's mass are rough.", "Holes, at Γ: the conductivity mass is 2.3, and α uses ⟨√m⟩² = 2.9. Summed over the polar modes, α is 2.78, and with a mean phonon of 84 meV the length √(ħ/2mω) is 3.9 Å. The polaron is bound by 243 meV, and its mass is 4.2. By direction and band, the masses run from about 1.0 to 12 or more, so one mass stands for them only roughly. So heavy a carrier, with so short a length, may really be a small polaron, which this model doesn't describe. The band is no ellipsoid, and by a rough estimate its warping could change the polaron's mass by over a fifth. None of these numbers for the holes counts as a value, since in some directions their band turns back short of the energy at which its mass is fitted, so that the fitted masses jump from one direction to the next, and since in r²SCAN another valley at a point near k = (0.22, 0.06, −0.04), or a flat stretch of the band, lies within 0.05 eV of their edge, and the model leaves that out.", "Each band within 0.12 eV of an edge is calculated out to 0.4 Å⁻¹ from it, and interpolated smoothly between the calculated directions. The conductivity mass is from the carriers' mean squared speed in those bands, by Boltzmann's weights. Their kT is set to two fifths of the phonons' energy, so that a parabolic band's current would be carried at that energy.", "For the coupling and the range of masses, a band is taken as a parabola in each direction, which understates α and the polaron's mass where it flattens further out. Where it doesn't reach the phonons' energy, the parabola is fitted where it comes nearest to that, and is rough. In the coupling, a split-off band counts by its Boltzmann factor at 300 K, or is left out if it's over 0.04 eV away and flat in some direction. A polaron's mass is the conductivity mass times the factor that Feynman's whole solution gives for the ellipsoid that best fits its band."]}, "run_times": {"this_property": ["r²SCAN DFPT Γ-point phonons, permittivity and Born charges with their ground state (24 atoms, 64 k-points, 64-point k-mesh for the density and further k-points of its own for the field's response): 1.7 min on 16 vCPUs (AMD EPYC).", "r²SCAN single point with band energies, 7 runs (24 atoms, 40 k-points): from 6 s (bands at 15 k-points) to 15 s (bands at 189 k-points) on 16 vCPUs (AMD EPYC), summing to 64 s.", "r²SCAN single point with band energies, 5 runs (24 atoms, 40 k-points): from 10 s to 42 s (both of those: bands at 15 k-points) on 4 vCPUs, summing to 1.9 min.", "Together these used 52 vCPU-minutes."]}}